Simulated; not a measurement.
{"formula": "Ti2NiPdSn2", "space_group": "Pm", "property": "refractive index and optical absorption", "method": {"name": "r²SCAN by independent particles, moved to HSE06's gap, without excitons, local fields, phonons or spin–orbit coupling", "program": "dft", "known_error": "In our tests on 54 crystals with direct gaps over 1.2 eV, it missed the refractive index measured below the gap by 3% on average, while Abbe numbers were about a quarter too high, and absorption near the edge was often only half the measured."}, "notes": ["The onsets share the error of HSE06's gap. In our tests on eight compounds of Cr, Fe, Co or Ni without moments, HSE06's gap was always wider than the measured one, by 0.5 to 2.3 eV, about as much as it lay above plain r²SCAN's.", "The remaining notes are on the crystal's structure and ground state.", "In an intermetallic compound, boride, carbide or silicide of a transition metal, the gap in r²SCAN can be too wide as well as too narrow."], "structure": {"cell": {"a": 7.41, "b": 4.264, "c": 14.17, "beta": 99.78}, "sites": [["Ti", "1a", 0, 0, 0], ["Ti", "1a", 0.2419, 0, 0.7488], ["Ti", "1a", 0.4896, 0, 0.489], ["Ti", "1a", 0.752, 0, 0.249], ["Ti", "1b", 0.2381, 0.5, 0.2474], ["Ti", "1b", 0.4841, 0.5, 0.9954], ["Ti", "1b", 0.7409, 0.5, 0.7454], ["Ti", "1b", 0.9909, 0.5, 0.4886], ["Ni", "1a", 0.0569, 0, 0.1856], ["Ni", "1a", 0.3018, 0, 0.9348], ["Ni", "1a", 0.8061, 0, 0.4287], ["Ni", "1b", 0.3024, 0.5, 0.4283], ["Pd", "1a", 0.5531, 0, 0.6818], ["Pd", "1b", 0.0536, 0.5, 0.6827], ["Pd", "1b", 0.5564, 0.5, 0.1845], ["Pd", "1b", 0.8056, 0.5, 0.9351], ["Sn", "1a", 0.1193, 0, 0.37], ["Sn", "1a", 0.3597, 0, 0.1199], ["Sn", "1a", 0.6077, 0, 0.8733], ["Sn", "1a", 0.8641, 0, 0.6113], ["Sn", "1b", 0.1247, 0.5, 0.874], ["Sn", "1b", 0.3623, 0.5, 0.6112], ["Sn", "1b", 0.6187, 0.5, 0.3744], ["Sn", "1b", 0.8779, 0.5, 0.1253]], "relaxed_in": "r²SCAN", "starting_structure": "a calculated one from the Open Quantum Materials Database"}, "values": {"refractive_index_at_long_wavelengths": 4.67, "electronic_permittivity": 21.8, "refractive_index_at_589_nm": 4.81, "refractive_index_at_589_nm_by_polarisation": {"at 27° from a": 4.7, "at 17° from c": 4.81, "along b": 4.92}, "birefringence_at_long_wavelengths": 0.063, "birefringence_at_589_nm": 0.222, "abbe_number": null, "onset_of_direct_absorption_at_1_per_μm_eV": 1.16, "onset_above_band_gap_eV": 0.72, "onset_of_direct_absorption_at_10_per_μm_eV": 1.38, "direct_absorption_at_589_nm_per_μm": 75, "efficiency_of_an_ideal_solar_cell_0.5_μm_thick_by_direct_absorption_percent": 7.4}, "ground_state": {"method": "r²SCAN", "program": "dft", "energy_above_hull_meV_per_atom": 12, "magnetic_order": "none"}, "notes_on_the_results": {"notes": ["Every transition is moved up by 0.13 eV, which makes the least direct gap 0.56 eV, as in HSE06. The band gap in HSE06 is 0.44 eV, and without phonons nothing is absorbed between the two.", "The transition across r²SCAN's least direct gap, at Γ, is forbidden or nearly so: its Kane energy 2|p|²/m is under 0.01 eV. The first transition at that point whose mean Kane energy is 1 eV or more lies 1.03 eV higher.", "Direct absorption that is under 1 per μm, but can still matter in a thick piece, begins at the least direct gap of 0.56 eV.", "The polarisations' onsets lie close together: their spread, from where one reaches 1 per μm to where all do, is 0.05 eV.", "Up to 8 eV, the mean ε₂, smoothed by 0.1 eV, has peaks of 33 at 2.0 eV, 20 at 4.1 eV and 9.9 at 6.1 eV.", "Light of 589 nm lies above the direct gap, so the index there is the real part of a complex one, which we haven't tested and which can change fast with the wavelength. The mean index doesn't rise from 656 nm to 486, where it is 5.51 and 3.37, so it has no Abbe number.", "Sunlight (AM1.5G) offers 66.8 mA/cm² above the band gap of 0.44 eV, of which a film 500 nm thick on a mirror, with no reflection at its front, absorbs 44.4 by direct transitions. With only the radiative loss of a perfect absorber with that gap, a film's efficiency would be 7.4%."]}, "run_times": {"this_property": ["HSE06 single point with band energies (24 atoms, 40 k-points, bands at 3 k-points): 75 s on 32 vCPUs (AMD EPYC).", "r²SCAN single point with independent-particle optics (24 atoms, 64 k-points, 343 bands, k·p interpolation between the k-points): 2.3 min on 16 vCPUs (AMD EPYC).", "r²SCAN single point with independent-particle optics (24 atoms, 64 k-points, 1 k-point for the optics, 109 empty bands): 92 s on 16 vCPUs (AMD EPYC).", "Together these used 1.7 vCPU-hours."]}}